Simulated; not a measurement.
{"formula": "BaSrZnGe", "space_group": "F-43m", "property": "band gap", "method": {"name": "HSE06, without phonons or spin–orbit coupling", "program": "dft", "known_error": "In our tests HSE06 closed several narrow gaps, of up to 0.3 eV, and an optical one of 0.75 eV. A zero can also be false where the real crystal has a lower symmetry."}, "caution": "The crystal's structure or ground state is in some doubt; see the notes after the results.", "values": {"band_gap_eV": 0.0}, "structure": {"cell": {"a": 7.905}, "sites": [["Ba", "4a", 0, 0, 0], ["Sr", "4b", 0.5, 0.5, 0.5], ["Zn", "4c", 0.25, 0.25, 0.25], ["Ge", "4d", 0.75, 0.75, 0.75]], "relaxed_in": "r²SCAN", "starting_structure": "a calculated one from the Alexandria database"}, "ground_state": {"method": "r²SCAN", "program": "dft", "energy_above_hull_meV_per_atom": 128, "band_gap_eV": 0.0, "magnetic_order": "none"}, "notes_on_the_results": {"notes": ["The bands touch, cross or nearly do, so any gap is under 0.05 eV.", "The band edges aren't followed once the gap has closed, so how far the bands overlap or have crossed is unknown.", "The remaining notes are on the crystal's structure and ground state.", "The ground state's bands, in r²SCAN, touch or overlap only slightly, and that functional can close a real gap."]}, "run_times": {"this_property": ["HSE06 single point with band energies (4 atoms, 5×5×5 k-mesh, bands at 5 k-points): 14 s on 16 vCPUs (AMD EPYC)."]}}